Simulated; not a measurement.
{"formula": "Sr3ZnPdO6", "space_group": "R-3c", "property": "point defect", "of": {"defect": "Al on Zn's site"}, "method": {"name": "r²SCAN supercell at one k-point, searched from several starting structures in PBEsol, corrected for its size, and set against HSE06's band edges", "program": "VASP 6.6.1, with our DFT code for the band edges and the permittivity, and pydefect 0.10.1 for the correction"}, "notes": ["Charges from +1 to −1 were calculated, in a supercell of 66 atoms whose images lie 9.6 Å apart. There, at one mean-value k-point, away from Γ, VASP relaxed twelve defect structures with PBEsol, and then, with r²SCAN, the best at each charge that the defect held. A relaxation stops, often at its first step in the second functional, once it is predicted to gain under 4 meV more in the first or 8 meV in the second, and that gain is counted. One that runs out of steps may have up to 50 meV left. The size correction (after Kumagai and Oba) uses a static permittivity of 13.1 to 14.1 by axis.", "Each charge's spin was chosen at a k-point that splits degenerate levels, and in PBEsol unless another came close there, so a higher one may be the true one. Only the nearest neighbours are listed, so longer bonds may be left out.", "The remaining notes are on the crystal's structure and ground state.", "The gap of an oxide of Zn, Cd, In or tetravalent Sn in r²SCAN is often half the real one."], "caution": "Some of these results are doubtful; see the notes after them.", "structure": {"cell": {"a": 9.607, "c": 11.12}, "sites": [["Sr", "18e", 0.3658, 0, 0.25], ["Zn", "6a", 0, 0, 0.25], ["Pd", "6b", 0, 0, 0], ["O", "36f", 0.0211, 0.1731, 0.3871]], "relaxed_in": "r²SCAN", "starting_structure": "a guess, made by putting other elements into another crystal's structure, and relaxing or resizing it with learned potentials"}, "values": {"stable_charges": null, "transition_levels": null, "formation_energy_with_fermi_level_at_valence_band_top_eV": null, "formation_energy_with_fermi_level_in_mid_gap_eV": null}, "ground_state": {"method": "r²SCAN", "program": "our DFT code", "energy_above_hull_meV_per_atom": 0, "magnetic_order": "none"}, "notes_on_the_results": {"notes": ["The band edges are HSE06's, by our DFT code, 3.8 eV apart. Aligned by the mean electrostatic potential, HSE06's valence-band top lies 0.95 eV below r²SCAN's, and its conduction-band bottom 0.44 eV above r²SCAN's, whose gap is 2.43 eV with the supercell's settings. Unless it is said below, a deep level stays put while those edges move, so its depth changes by that edge's shift.", "The defect's levels aren't settled, since at a charge of −1 a run didn't finish or didn't settle.", "The study goes on without counting those runs of the defect, so none of the numbers below is settled. As the Fermi level rises through the gap, the defect's charge goes from +1 to 0, then −1. (+1/0) lies 2.71 eV above the valence-band top and 1.12 eV below the conduction-band bottom. (0/−1) lies 3.02 eV above the valence-band top and 0.81 eV below the conduction-band bottom. A missing state could only deepen the donor level.", "At a charge of +1, it has 6 O at 2.00 Å, where Zn had 6 O at 2.19 Å. At a charge of 0, with one unpaired electron and 55% of the atoms' spin on one Pd, it has 5 O at 1.84 to 2.02 Å, where Zn had 6 O at 2.19 Å (of which 1 O is now 2.58 Å away). At a charge of −1, with two unpaired electrons and 55% of the atoms' spin on two Pd, it has 5 O at 1.84 to 2.05 Å, where Zn had 6 O at 2.19 Å (of which 1 O is now 2.68 Å away).", "Formation energy, not settled: 0.96 eV with the Fermi level in mid-gap (−0.95 eV at the valence-band top and 0.95 eV at the conduction-band bottom), under the conditions of growth that favour the defect most, with chemical potentials, counted from the elements at 0 K, of −7.01 eV for Al and −2.31 eV for Zn, in equilibrium with O₂ gas at 1000 K and 1 bar, solid Sr₄PdO₆ from the Materials Project, solid Sr₃Al₄O₉ (structure by analogy) and solid Sr₂PdO₃ from the Materials Project. Where the energy is below zero, the defect would form until it had moved the Fermi level.", "At a charge of 0 the defect can capture a hole from the valence-band top, which frees 2.71 eV. Its luminescence isn't settled, since its levels aren't, so these numbers are only for information. The atoms then move, by 4.0 amu^½ Å in mass-weighted distance, and give 1.14 eV to phonons, so the emission peaks at 1.57 eV. Of that relaxation, 0.27 eV is the correction for the cell's size, mostly for the ions' polarisation beyond it. The motion and its forces are only those within the cell. By the forces that set off that motion, the phonons' mean energy is 50 meV, and so the Huang–Rhys factor is 23. That makes the band 0.56 eV wide at half its height in the cold, and 0.65 eV at 300 K. The two states' parabolas cross 0.54 eV up, which is the classical barrier to capture without light. Any error in HSE06's gap passes into these energies.", "At a charge of −1 at least one starting structure didn't settle, or rearranged the whole cell, and is left out."], "on_the_method": {"known_error": "Twenty donors' levels were 0.15 eV from measured ones on average, but the seven deeper than 0.1 eV were 0.4 off and the worst 1.4; formation energies were 0.5 eV off for Schottky and Frenkel pairs, nearly all in halides, and a like calculation of neutral oxygen vacancies was 0.8 eV off."}}, "run_times": {"this_property": ["Our DFT code, r²SCAN single point (22 atoms, 32 k-points): 18 s on 4 vCPUs (Intel Xeon).", "Our DFT code, HSE06 single point with band energies (22 atoms, 32 k-points, bands at 1 k-point): 82 s on 16 vCPUs (Intel Xeon).", "Our DFT code, r²SCAN single point with band energies (22 atoms, 80 k-points, bands at 4 k-points): 24 s on 4 vCPUs (Intel Xeon).", "Our DFT code, r²SCAN DFPT Γ-point phonons, permittivity and Born charges with their ground state (22 atoms, 54 k-points, further k-points of its own for the field's response): 45 s on 16 vCPUs (AMD EPYC).", "pydefect, finite-size charge corrections, 12 runs: 2 to 4 s each on 4 vCPUs, summing to 32 s.", "Its runs, timed or not, include those on the perfect crystal, and any on an element, but not those behind its hull of competing phases."]}}